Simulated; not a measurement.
{"formula": "Sr3Cr2O8", "space_group": "R-3m", "property": "relaxed structure and formation energy", "method": {"name": "r²SCAN", "program": "dft", "known_error": "On oxides and halides in our tests, it missed measured formation enthalpies by 0.07 eV per atom and volumes by 1% on average. Its competing phases and elements may have used one too. Put on one zero, their energies agreed within 0.13 meV per atom in nine of ten, but about one magnetic run in fifty ended in another state."}, "notes": ["A learned potential took the relaxation's first steps, and DFT finished it. No distortion of lower symmetry was looked for, except any that an order of spins or orbitals brings, so the crystal may be unstable against one.", "The hull is built from a list of measured and predicted phases of these elements, in the same method. Most of those were relaxed by a learned potential and then loosely by DFT, which in a few left the potential's cell as it was.", "In our tests the cohesive energies of 22 transition metals missed by 0.4 eV per atom on average, and a compound carries its elements' errors in proportion.", "A label such as Sr1 counts that element's sites, in the structure's order.", "The formation energy is relative to fcc Sr (ferromagnetic in r²SCAN, unlike the real metal; the moments lower that metal by about 8 meV per Sr atom), antiferromagnetic bcc Cr and O₂ molecules.", "Without a U, r²SCAN can turn an insulating oxide or halide with moments into a metal.", "r²SCAN can give a metal moments that are too large, or that the real one lacks, and can choose the wrong order."], "caution": "Some of these results are doubtful; see the notes after them.", "structure": {"cell": {"a": 5.558, "c": 20.175}, "sites": [["Sr", "3a", 0, 0, 0], ["Sr", "6c", 0, 0, 0.2032], ["Cr", "6c", 0, 0, 0.406], ["O", "6c", 0, 0, 0.323], ["O", "18h", 0.1675, 0.8325, 0.1016]], "relaxed_in": "r²SCAN", "before_relaxation": {"source": "a measured one from the Crystallography Open Database", "space_group": "R-3m", "cell": {"a": 5.562, "c": 20.221}, "sites": [["Sr", "3a", 0, 0, 0], ["Sr", "6c", 0, 0, 0.203], ["Cr", "6c", 0, 0, 0.405], ["O", "6c", 0, 0, 0.323], ["O", "18h", 0.164, 0.836, 0.103]]}}, "values": {"formation_energy_eV_per_atom": -2.707, "energy_above_hull_meV_per_atom": 0, "cohesive_energy_eV_per_atom": 5.41, "band_gap_eV": 0.0, "states_at_fermi_level_per_eV_per_atom": 0.2, "unenhanced_sommerfeld_coefficient_mJ_per_K2_per_mol_of_atoms": 0.48, "density_g_per_cm3": 4.57, "volume_Å3_per_atom": 13.84, "magnetic_order": "ferromagnetic", "kind_of_order_is_decided_in_this_method": false, "net_moment_μB_per_formula_unit": 2.0, "dimensions_of_bonding": 3, "is_polar": false, "nearest_neighbours_Å": {"Cr–O": 1.68, "Sr–O": 2.42}, "neighbours": {"Sr1": "12 O (6 at 2.61 and 6 at 3.22 Å) [distorted SrO₁₂ icosahedron]", "Sr2": "10 O (1 at 2.42, 3 at 2.61 and 6 at 2.84 Å)", "Cr": "4 O (1 at 1.68 and 3 at 1.70 Å) [CrO₄ tetrahedron]", "O1": "1 Cr at 1.68 Å and 4 Sr (1 at 2.42 and 3 at 3.22 Å)", "O2": "1 Cr at 1.70 Å and 4 Sr (2 at 2.61 and 2 at 2.84 Å)"}, "shortest_distances_of_other_pairs_Å": {"Sr–Cr": 3.41, "Sr–Sr": 3.53, "Cr–Cr": 3.79}, "lowest_mixture_of_other_formulas": [{"formula": "Sr2CrO4", "space_group": "Pna2_1", "share_of_atoms": 0.538, "formation_energy_eV_per_atom": -2.81, "structure_is_from": "the Materials Project"}, {"formula": "SrCrO4", "space_group": "P2_1/c", "share_of_atoms": 0.462, "formation_energy_eV_per_atom": -2.553, "structure_is_from": "the Materials Project"}], "energy_above_that_mixture_meV_per_atom": -16}, "measured": ["Measured at an unlisted temperature: a = 5.562 Å and c = 20.221 Å (Cuno and Müller-Buschbaum, Zeitschrift für anorganische und allgemeine Chemie, 1989; COD 2002131). The relaxed volume is 0.4% smaller. In the measured cell, the relaxed fractional coordinates put every atom within 0.05 Å of its measured place.", "Measured on Sr3Cr2O8 (monoclinic, orbitally ordered, C2/c): saturation moment per atom 0.1515 μB (single crystal, in a saturating field, 1.5 K, pulsed high-field magnetisation).", "Measured: volume 13.89 Å³/atom (diffraction)."], "notes_on_the_results": {"notes": ["The states at the Fermi level are averaged over about 0.1 eV. Its bands overlap so little that this average may be what gives it most of them, so they and the Sommerfeld coefficient are only rough.", "Through its 12 O, Sr1 shares faces with 8 Sr, and edges with 6 Sr and 6 Cr. Through its 10 O, Sr2 shares faces with 7 Sr, edges with 3 Cr, and corners with 6 Sr and 4 Cr. Through its 4 O, Cr shares edges with 6 Sr, and corners with 4 Sr.", "Another structure of this formula, one from the Materials Project in space group P2/c, lies 5 meV per atom below the crystal, which counts as a tie, and has nearly the same volume.", "The relaxed crystal is itself among the listed phases, one from the Materials Project, and the Materials Project or the COD lists a sample in its space group.", "The magnetic order is undecided, since the lowest states are too close to rank with confidence.", "A distortion to a lower symmetry strains the crystal by up to 0.4% and shifts atoms by up to 0.05 Å, which is averaged out in the structure that is given.", "It has no gap, as the valence and conduction bands overlap, by at least 0.03 eV."]}, "run_times": {"relaxation_and_ground_state": ["r²SCAN single point, 9 runs (13 atoms): from 8 s (196 k-points, light settings) to 25 s (196 k-points, spin-polarised, light settings) on 4 vCPUs, summing to 2.3 min.", "r²SCAN single point, 24 runs (spin-polarised): from 8 s (13 atoms, 144 k-points, light settings) to 42 s (26 atoms, 288 k-points) on 16 vCPUs (AMD EPYC), summing to 5.7 min.", "r²SCAN relaxation, 4 runs (spin-polarised): from 16 s (13 atoms, 245 k-points, 5 steps) to 37 s (13 atoms, 240 k-points, 8 steps) on 16 vCPUs (AMD EPYC), summing to 1.7 min.", "r²SCAN single point with band energies, 4 runs (13 atoms, 525 k-points, spin-polarised): from 22 s (bands at 11 k-points) to 52 s (bands at 320 k-points) on 16 vCPUs (AMD EPYC), summing to 2.1 min.", "Together these used 2.7 vCPU-hours."]}}